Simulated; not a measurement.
{"step": "SiH3OCH3* → SiH2OCH3* + H*", "face": "TaSi₂(10-12)", "about": "Part of a network of reactions for the thermal atomic layer deposition of TaSi2 on itself. The slab was cut from the crystal at rev-vdW-DF2's lattice (a = 4.800, c = 6.586 Å), and is 7.6 Å thick, with its lowest 52% of atoms held and Si outermost. In rev-vdW-DF2 it had the lowest surface energy of 24 endings of 6 low-index faces that aren't polar, each in its smallest cell, at chemical potentials midway between those of the film's equilibria with its two neighbouring solids. In rev-vdW-DF2's tests of this slab with Cl, CO and an adatom, a finer k-mesh than the energies' moved an energy of adsorption by up to 0.009 eV (0.6%), a wider cell (where the site was the same) by 0.01 eV (0.7%), and more held layers by 0.06 eV (3.8%), where the percentages are of those energies' mean size.", "method": "Plane-wave PAW DFT in our DFT code. rev-vdW-DF2 made the structures and vibrations, from starts that learned potentials proposed, and r²SCAN+rVV10, optB88-vdW and RPBE are single points on those structures. optB88-vdW is close kin to rev-vdW-DF2, so their agreement shows little, and RPBE has no dispersion, so it binds large fragments too weakly. A star marks what is adsorbed. Each fragment is alone in its cell on a clean face, where a film that grows is crowded and rough. Energies are electronic, with no zero-point energy unless they say so. The slab is Ta27Si60, with its lowest 45 atoms held, in a cell of 1.53 nm² by 25 Å, with a dipole correction. Its k-mesh is 2×2 shifted for structures and 3×3 shifted for energies, which are extrapolated from a Gaussian smearing of 0.2 eV. Each energy had a search for lower electronic states. rev-vdW-DF2's also tested for a magnet, and the other methods have spin only where it found one. Wavenumbers are with the slab held still, so by the reduced mass the stretch of a bond to one of its atoms is too low, by up to about half where that atom is much the lighter. Reactants and products are each at their lowest found, and apart, from runs that aren't among those timed here. For a metal complex that any cycle doses, a whole silane, H2, O2, O3 and N2O, that is only among the forms in which it lands from the gas. Free molecules and solids were relaxed in rev-vdW-DF2 too, in cells and meshes of their own, and each method has one cutoff for them and the slab. Atoms count as bonded within 1.22 times the sum of their covalent radii plus 0.1 Å, and hollows of different stacking aren't told apart.", "search": "The learned potential PET-MAD began 18 scans and 40 guesses with the bonds half made, and refined the lowest, which it also tried at 24 other places. Another learned potential climbed from 32 copies of the lowest tops. DFT tried 2 of the lowest paths, and a lower one may exist. Moves between sites and conformers are taken to be faster than the step. One calculator jumped between all these structures, which is the likely cause of any warning on its trajectory's energy.", "known_errors": ["Against 15 barriers of small molecules on Ru, Rh, Ir and NiAl, derived from measurements (three are those of functionals that match molecular beams, one of them RPBE), the mean absolute error was 0.41 eV (46% of the mean size) in rev-vdW-DF2, 0.50 (55%) in r²SCAN+rVV10, 0.35 (39%) in optB88-vdW and 0.16 (18%) in RPBE. On average rev-vdW-DF2 put the 7 from the gas 0.56 eV (77%) too low, the 5 splittings on the surface 0.29 eV (31%) too low and the 3 recombinations 0.28 eV (22%) too high. In rev-vdW-DF2, 29 differences between them of over 0.2 eV (0.87 on average) were 58% off, and 86% had the right sign. So rev-vdW-DF2 missed our pass mark (0.2 eV and 25%, with differences under 50% off and 85% right in sign). RPBE met it. Trends between faces are barely tested. No measured case had a halogen, a precursor or a large ligand, or was on Mo or a silicide.", "A random 162 steps were searched again on PET-MAD alone, about three times as hard and from another seed. In rev-vdW-DF2 its top was over 0.1 eV lower (about 14% of a typical barrier) in 24, and that much higher in 11. Only 10 of the lower ones were converged saddles that lead to the products, and those were at most 0.5 eV lower.", "As a test of the program alone, VASP made r²SCAN+rVV10 single points on the same structures for 1099 steps of smaller fragments without spin. Its barriers differed from our DFT code's by a mean 0.004 eV (0.6% of their mean size), and by at most 0.03."], "outcome": "The top is a saddle that was converged on DFT's forces, with a negative curvature along its mode. DFT relaxations from its two sides gave the structures before and after it. Those could stop at 0.05 eV/Å, so either may be a shelf and no true minimum.", "top_above_the_reactants_eV": {"rev-vdW-DF2": 0.1, "r²SCAN+rVV10": 0.06, "optB88-vdW": 0.2, "RPBE": 0.07, "range": "0.14 eV, 130% of their mean size (0.14 eV without RPBE)"}, "top_above_the_free_molecule_eV": {"rev-vdW-DF2": -1.09, "r²SCAN+rVV10": -1.23, "optB88-vdW": -0.9, "RPBE": -0.16, "range": "1.07 eV, 127% of their mean size (0.33 eV without RPBE)", "signs": "agree"}, "reaction_energy_eV": {"rev-vdW-DF2": -0.53, "r²SCAN+rVV10": -0.6, "optB88-vdW": -0.5, "RPBE": -0.45, "range": "0.15 eV, 29% of their mean size (0.10 eV without RPBE)", "signs": "agree"}, "rates": {"about": "By transition-state theory, at kT/h over the highest in free energy of the top and the two sides, with no tunnelling, diffusion or count of equivalent paths. Where two fragments meet, a constant is per site, and is to be multiplied by both coverages. The adsorbate's atoms vibrate harmonically on a rigid slab, with imaginary modes and those under 50 cm⁻¹ raised to that, which understates the entropy of what is loosely bound.", "°C": [200, 300, 400], "forward": {"rev-vdW-DF2_zero_point_change_to_the_top_eV": -0.03, "rev-vdW-DF2_prefactor_over_the_top_at_300_°C_per_s": "2.1e+12", "log10_rate_constant_per_s": {"rev-vdW-DF2": [11.6, 11.7, 11.8], "r²SCAN+rVV10": [12.0, 12.1, 12.1], "optB88-vdW": [10.5, 10.8, 11.0], "RPBE": [11.9, 12.0, 12.1], "range": [1.5, 1.3, 1.1], "range_without_RPBE": [1.5, 1.3, 1.1]}}, "backward": {"rev-vdW-DF2_zero_point_change_to_the_top_eV": -0.05, "rev-vdW-DF2_prefactor_over_the_top_at_300_°C_per_s": "9.1e+12", "log10_rate_constant_per_s": {"rev-vdW-DF2": [6.7, 7.9, 8.7], "r²SCAN+rVV10": [6.4, 7.6, 8.4], "optB88-vdW": [5.9, 7.2, 8.1], "RPBE": [7.9, 8.9, 9.5], "range": [2.0, 1.7, 1.4], "range_without_RPBE": [0.8, 0.7, 0.6]}}, "from_the_gas": {"about": "Of an ideal gas that is trapped at every collision, and then either leaves or takes this step, on 15 sites a nm².", "collisions_per_site_and_s_at_10_Pa": [10000.0, 9300.0, 8600.0], "log10_chance_per_collision": {"rev-vdW-DF2": [0.0, 0.0, 0.0], "r²SCAN+rVV10": [0.0, 0.0, 0.0], "optB88-vdW": [0.0, 0.0, 0.0], "RPBE": [-3.4, -3.6, -3.8], "range": [3.4, 3.6, 3.8], "range_without_RPBE": [0.0, 0.0, 0.0]}}}, "in_rev-vdW-DF2": {"apart": {"SiH3OCH3*": "O to 1 Si; Si to 1 Si and 1 Ta; H to 1 Ta", "SiH2OCH3*": "O to 1 Si; Si to 1 Si and 2 Ta; H to 1 Ta", "H*": "H to 1 Si and 1 Ta"}, "along_the_path": {"before": {"eV_against_the_top_on_the_structures_mesh": -0.05, "parting_Si6–H9_Å": 1.73, "bonded": "O to 1 Si; Si to 1 Si and 2 Ta; H to 1 Ta (×2)"}, "top": {"eV_against_the_top_on_the_structures_mesh": 0.0, "parting_Si6–H9_Å": 2.08, "bonded": "O to 1 Si; Si to 1 Si and 2 Ta; H to 1 Ta (×2)"}, "after": {"eV_against_the_top_on_the_structures_mesh": -0.15, "parting_Si6–H9_Å": 2.71, "bonded": "O to 1 Si; Si to 1 Si and 2 Ta; H to 1 Ta; H to 1 Si and 1 Ta"}}, "at_the_top": {"bonds_to_the_slab_Å": {"O5–Si(s)": [1.9], "Si6–Ta(s)": [2.56, 2.7], "Si6–Si(s)": [2.58], "H8–Ta(s)": [1.92], "H9–Ta(s)": [1.86]}, "own_bonds_Å": {"C1–H2": 1.1, "C1–H3": 1.1, "C1–H4": 1.1, "C1–O5": 1.45, "O5–Si6": 1.82, "Si6–H7": 1.49, "Si6–H8": 1.67}, "bader_charge_e": -0.91, "bader_charges_e": {"C1": 0.43, "H2": 0.03, "H3": 0.05, "H4": 0.04, "O5": -1.41, "Si6": 1.55, "H7": -0.63, "H8": -0.61, "H9": -0.36}, "work_function_eV": {"clean": 4.94, "with_it": 4.28}, "d_band_centre_of_the_bonded_atoms_when_clean_eV": 0.62, "largest_move_of_a_slab_atom_Å": 0.17, "wavenumbers_cm-1": "515i 84 115 124 167 200 270 284 364 474 580 586 679 739 955 1132 1146 1289 1408 1433 1439 1448 1531 2132 2940 3023 3051", "structure_Å": "C1 0.00 0.00 2.91; H2 0.27 -1.07 2.83; H3 0.91 0.61 2.94; H4 -0.61 0.17 3.81; O5 -0.78 0.42 1.76; Si6 -2.24 -0.47 1.14; H7 -3.01 -0.68 2.40; H8 -1.32 -1.86 1.20; H9 -2.66 1.48 0.55; Si(s) -0.06 0.29 0.00; Ta(s) -2.53 0.68 -1.13; Ta(s) -1.18 -2.16 -0.69"}}, "doubts": ["Some of these results are doubtful; see the notes after them."], "notes_on_the_results": {"doubts": ["SiH2OCH3* moves an atom of the slab by 1.19 Å, so it doesn't simply lie on the face as that was cut."]}, "run_times": ["a search for a fragment's poses with the learned potential PET-MAD (96 atoms): 976 s on 16 vCPUs (AMD EPYC).", "a search for a step's saddles with the learned potential PET-MAD (96 atoms): 1,196 s on 16 vCPUs (Intel Xeon).", "rev-vdW-DF2 search for a saddle and its ends in our DFT code, with the learned potential PET-MAD choosing the steps (96 atoms): 1,373 s on 16 vCPUs (Intel Xeon).", "rev-vdW-DF2 relaxation of a slab in our DFT code (87 atoms): 36 s on 16 vCPUs (AMD EPYC).", "rev-vdW-DF2 single point on a slab in our DFT code, with a search for lower electronic states, 3 runs (87 to 96 atoms): 24 to 328 s each on 16 vCPUs (AMD EPYC).", "r²SCAN+rVV10 single point on a slab in our DFT code, with a search for lower electronic states, 2 runs (87 to 96 atoms): 135 to 237 s each on 16 vCPUs (AMD EPYC).", "optB88-vdW single point on a slab in our DFT code, with a search for lower electronic states, 2 runs (87 to 96 atoms): 43 to 280 s each on 16 vCPUs (AMD EPYC, Intel Xeon).", "RPBE single point on a slab in our DFT code, with a search for lower electronic states, 2 runs (87 to 96 atoms): 48 to 60 s each on 16 vCPUs (AMD EPYC).", "searches for saddles and their ends with a learned potential, and not DFT (96 atoms): 39 s on one shared H100.", "rev-vdW-DF2 force constants of an adsorbate by finite differences in our DFT code, 2 runs (96 atoms): 454 to 686 s each on 16 vCPUs (AMD EPYC)."]}